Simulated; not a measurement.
{"formula": "CaYIn2", "space_group": "Fm-3m", "property": "optical response and colour of a metal", "method": {"name": "r²SCAN", "program": "dft", "known_error": "In our tests on 21 metals, its reflectance near 633 nm missed the measured one by 4 percentage points in the median, but by 19 to 28 in copper, TiN and AuAl₂, and in an earlier test by 38 in VN."}, "notes": ["The spectrum is that of independent particles, without local fields or spin–orbit coupling. The free electrons' damping isn't calculated, but taken as 0.1 eV. The transitions between bands are smeared by 0.1 eV, and their lifetimes, which would smooth peaks and dips, are left out.", "A reflectance is a flat surface's at normal incidence, and the colour is that of its mirror reflection in daylight. They and ε are means over polarisations. The film is free-standing and has that mean ε, and the sunlight is AM1.5G. The sphere is far smaller than the wavelength, and a value for a range is a mean over photon energy. The dip is the lowest clear local minimum from 390 to 750 nm, and its place is only rough.", "The lowest plasmon is taken as the first energy at which ε₁ rises through zero with an ε₂ under 2, or under 5 if that zero is sharp. The strongest peak of energy loss can lie far higher. Over 8 eV ε₁ often grazes zero, so the plasmon can be many eV wide, and another zero could have counted. Its energy hasn't been tested against measurement."], "caution": "The crystal's structure or ground state is in some doubt; see the notes after the results.", "values": {"unscreened_plasma_energy_of_free_electrons_eV": 5.0, "lowest_plasmon_eV": 11.9, "interband_onset_eV": null, "reflectance_percent": {"450 nm": 65, "550 nm": 62, "633 nm": 56, "650 nm": 54}, "permittivity_at_633_nm": {"ε1": 5.8, "ε2": 28}, "dip_in_reflectance": {"wavelength_nm": 720, "reflectance_percent": 49}, "interband_ε2": {"0.5 eV": 21, "0.75 eV": 20, "1 eV": 17, "1.25 eV": 18, "1.5 eV": 19, "2 eV": 29, "3 eV": 9.6, "5 eV": 7.0}, "colour_CIELAB": {"L*": 83, "a*": -2, "b*": -3, "C*": 4}, "sunlight_absorbed_by_an_opaque_piece_percent": 40, "daylight_through_a_10_nm_film_percent": 17, "absorption_of_a_small_sphere_in_water_um2_per_um3": {"400 to 700 nm": 14, "700 to 1350 nm": 6.8}, "mean_interband_ε2_from_800_to_2500_nm": 18}, "structure": {"cell": {"a": 7.586}, "sites": [["Ca", "4a", 0, 0, 0], ["Y", "4b", 0.5, 0.5, 0.5], ["In", "8c", 0.25, 0.25, 0.25]], "relaxed_in": "r²SCAN", "starting_structure": "a calculated one from the Alexandria database"}, "ground_state": {"method": "r²SCAN", "program": "dft", "energy_above_hull_meV_per_atom": 28, "magnetic_order": "none"}, "notes_on_the_results": {"notes": ["The mean ε₁ first rises through zero at 1.23 eV, but with an ε₂ of 19 that is too damped to count as a plasmon. The lowest zero that is sharp, or has little loss, is the plasmon at 11.90 eV.", "Up to 8 eV, the mean ε₂ of the transitions between bands has local peaks of 29 at 2.1 eV and 7.2 at 5.0 eV. It is already over 1 at 0.3 eV, the lowest energy that is looked at, so no onset is given. A clear window, in which it stays under 1 just above the plasmon, is looked for only where the plasmon lies under 5 eV.", "Between 0.5 and 5 eV, a small sphere of it in water absorbs with its most prominent peak at 4.00 eV, where its cross-section for each volume is 97 μm² per μm³ and ε is −3.0 + 4.4i. The sphere's plasmon needs ε₁ near −3.5 and a small ε₂.", "The remaining notes are on the crystal's structure and ground state.", "Another structure of this formula, one from Alexandria in space group P4/mmm, lies 19 meV per atom below the crystal."]}, "run_times": {"this_property": ["r²SCAN single point with independent-particle optics (4 atoms, 8×8×8 k-mesh, 66 bands, k·p interpolation between the k-points): 1.8 min on 4 vCPUs (Intel Xeon)."]}}